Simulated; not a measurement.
{"formula": "C20H20N10NiO2S4", "space_group": "P-1", "property": "relaxed structure and formation energy", "method": {"name": "r²SCAN+rVV10", "program": "dft", "known_error": "On molecular and organic crystals with hydrogen in our tests, none with a Hubbard U, it put 14 formation energies 0.1 eV per atom below their measured enthalpies, and made volumes 5% too small, on average. Its competing phases and elements may have used any of our builds. Put on one zero, their energies agreed within 0.13 meV per atom in nine of ten, but about one magnetic run in fifty ended in another state."}, "notes": ["The hull is built from a list of measured and predicted phases of these elements, in the same method. Most of those were relaxed by a learned potential and then loosely by DFT, which in a few left the potential's cell as it was.", "In our tests the cohesive energies of 22 transition metals missed by 0.4 eV per atom on average, and a compound carries its elements' errors in proportion.", "The formation energy leaves out zero-point energy, which matters with so much hydrogen, and in our tests those of compounds rich in N–H bonds lay 0.06 to 0.19 eV per atom below their measured enthalpies.", "The cohesive energy is relative to free atoms, and not to free molecules.", "An organic compound can lie far above the hull and still keep, since its bonds change only over high barriers.", "The groups are judged by their atoms' distances, and leave out bonds to metals.", "A label such as C1 counts that element's sites, in the structure's order.", "Our list of phases has no other structure of this formula, so none was compared."], "caution": "Some of these results are doubtful; see the notes after them.", "values": {"formation_energy_eV_per_atom": -0.156, "energy_above_hull_meV_per_atom": 144, "cohesive_energy_eV_per_atom": 4.92, "band_gap_eV": 1.66, "gap_is_direct": false, "least_direct_gap_eV": 1.68, "density_g_per_cm3": 1.79, "volume_Å3_per_atom": 10.05, "magnetic_order": "none", "covalent_groups_of_non_metals_per_formula_unit": {"C8H6N2O": 2, "C2H4N3S2": 2}, "dimensions_of_bonding": 0, "is_polar": false, "nearest_neighbours_Å": {"N–H": 1.01, "C–H": 1.08, "C–O": 1.23, "C–N": 1.27, "C–C": 1.38, "C–S": 1.73, "Ni–S": 2.15}, "neighbours": {"Ni": "4 S at 2.15 Å [NiS₄ square, angles 84 to 96°]", "C1 and C2": "3 C at 1.38 to 1.48 Å", "C3, C5, C7 and C9": "1 H at 1.08 Å and 2 C at 1.38 to 1.39 Å (C–C–C 117 to 121°)", "C4": "1 O at 1.23 Å, 1 N at 1.37 Å and 1 C at 1.47 Å", "C6": "2 N at 1.27 and 1.39 Å and 1 C at 1.48 Å", "C8 and C10": "2 N at 1.33 to 1.34 Å (116° apart) and 1 S at 1.73 Å", "O": "1 C at 1.23 Å", "N1": "1 H at 1.04 Å and 2 C at 1.37 and 1.39 Å (C–N–C 112°)", "N2 and N5": "2 H at 1.01 to 1.03 Å (117 to 118° apart) and 1 C at 1.33 to 1.34 Å", "N3": "1 H at 1.02 Å and 1 C at 1.27 Å", "N4": "2 C at 1.33 and 1.34 Å (126° apart)", "H1, H3, H4 and H10": "1 C at 1.08 Å", "H2 and H5": "1 N at 1.02 Å, facing 1 O at 1.91 to 1.92 Å (N–H···O 163 to 173°)", "H6": "1 N at 1.02 Å, facing 1 S at 2.82 Å (N–H···S 135°)", "H7 and H8": "1 N at 1.03 to 1.04 Å, facing 1 N at 1.84 to 1.95 Å (N–H···N 172 to 177°)", "H9": "1 N at 1.01 Å, facing 1 S at 2.48 Å (N–H···S 167°)", "S1 and S2": "1 C at 1.73 Å and 1 Ni at 2.15 Å (C–S–Ni 116 to 118°)"}, "lowest_mixture_of_other_formulas": [{"formula": "C", "share_of_atoms": 0.281}, {"formula": "C3H6N6", "space_group": "P2_1/c", "share_of_atoms": 0.263, "formation_energy_eV_per_atom": -0.23}, {"formula": "NH4CH2O2N", "space_group": "Ibam", "share_of_atoms": 0.193, "formation_energy_eV_per_atom": -0.731, "structure_is_from": "the Materials Project"}, {"formula": "(NH4)2S", "space_group": "Fm-3m", "share_of_atoms": 0.145, "formation_energy_eV_per_atom": -0.377, "structure_is_from": "OQMD"}, {"formula": "(NH4)2S5", "space_group": "P2_1/c", "share_of_atoms": 0.066, "formation_energy_eV_per_atom": -0.3, "structure_is_from": "the Materials Project"}, {"formula": "NiS2", "space_group": "Pa-3", "share_of_atoms": 0.053, "formation_energy_eV_per_atom": -0.46, "structure_is_from": "the Materials Project"}], "energy_above_that_mixture_meV_per_atom": 144}, "structure": {"cell": {"a": 7.323, "b": 7.528, "c": 11.981, "alpha": 93.03, "beta": 106.89, "gamma": 112.65}, "sites": [["Ni", "1a", 0, 0, 0], ["C", "2i", 0.0312, 0.3918, 0.306], ["C", "2i", 0.0562, 0.7488, 0.6305], ["C", "2i", 0.0642, 0.6296, 0.8149], ["C", "2i", 0.0841, 0.3149, 0.4943], ["C", "2i", 0.2391, 0.9157, 0.6852], ["C", "2i", 0.2305, 0.5427, 0.3897], ["C", "2i", 0.2487, 0.7979, 0.8707], ["C", "2i", 0.2839, 0.1191, 0.2848], ["C", "2i", 0.3344, 0.9384, 0.8071], ["C", "2i", 0.4265, 0.3724, 0.1837], ["O", "2i", 0.0633, 0.239, 0.5809], ["N", "2i", 0.2508, 0.4844, 0.4992], ["N", "2i", 0.2955, 0.077, 0.3926], ["N", "2i", 0.3703, 0.6985, 0.3775], ["N", "2i", 0.4165, 0.2982, 0.2812], ["N", "2i", 0.4206, 0.4484, 0.8004], ["H", "2i", 0.0013, 0.4785, 0.1348], ["H", "2i", 0.1857, 0.9501, 0.4008], ["H", "2i", 0.3044, 0.0255, 0.6358], ["H", "2i", 0.3265, 0.8199, 0.9654], ["H", "2i", 0.3018, 0.3843, 0.721], ["H", "2i", 0.3287, 0.7218, 0.2926], ["H", "2i", 0.3746, 0.5628, 0.5772], ["H", "2i", 0.4126, 0.166, 0.4686], ["H", "2i", 0.3956, 0.3935, 0.8727], ["H", "2i", 0.4782, 0.0672, 0.8531], ["S", "2i", 0.1035, 0.9245, 0.1707], ["S", "2i", 0.266, 0.2772, 0.037]], "relaxed_in": "r²SCAN+rVV10", "before_relaxation": {"source": "a measured one from the Crystallography Open Database", "space_group": "P-1", "cell": {"a": 7.502, "b": 7.681, "c": 12.061, "alpha": 91.77, "beta": 107.64, "gamma": 113.74}, "sites": [["Ni", "1a", 0, 0, 0], ["C", "2i", 0.0391, 0.3992, 0.3037], ["C", "2i", 0.0508, 0.7399, 0.6343], ["C", "2i", 0.0541, 0.6188, 0.817], ["C", "2i", 0.087, 0.3206, 0.4917], ["C", "2i", 0.2348, 0.903, 0.6897], ["C", "2i", 0.2377, 0.5484, 0.3881], ["C", "2i", 0.2394, 0.7821, 0.8731], ["C", "2i", 0.2799, 0.1172, 0.2844], ["C", "2i", 0.3275, 0.9217, 0.8108], ["C", "2i", 0.4247, 0.3682, 0.1826], ["O", "2i", 0.0636, 0.2434, 0.5771], ["N", "2i", 0.2536, 0.4891, 0.4975], ["N", "2i", 0.29, 0.0758, 0.3918], ["N", "2i", 0.3776, 0.7013, 0.3769], ["N", "2i", 0.4137, 0.2954, 0.2808], ["N", "2i", 0.4211, 0.4565, 0.8018], ["H", "2i", 0.008, 0.479, 0.139], ["H", "2i", 0.201, 0.969, 0.399], ["H", "2i", 0.291, 0, 0.646], ["H", "2i", 0.295, 0.795, 0.956], ["H", "2i", 0.319, 0.406, 0.733], ["H", "2i", 0.343, 0.72, 0.313], ["H", "2i", 0.356, 0.553, 0.564], ["H", "2i", 0.388, 0.153, 0.45], ["H", "2i", 0.409, 0.408, 0.865], ["H", "2i", 0.454, 0.034, 0.844], ["S", "2i", 0.1026, 0.924, 0.1717], ["S", "2i", 0.266, 0.2763, 0.0363]]}}, "measured": ["Measured at 153 K: a = 7.502 Å, b = 7.681 Å, c = 12.061 Å, α = 91.77°, β = 107.64° and γ = 113.74° (J. Chem. Soc., Dalton Trans., 2002; COD 7011149). The relaxed volume is 4.0% smaller. In the measured cell, the relaxed fractional coordinates put every atom but H within 0.14 Å of its measured place, and every H within 0.25 Å. A measured place of H is often rough, above all where it was found with X-rays, which hardly see H and put it too near the atom that it is bonded to."], "notes_on_the_results": {"notes": ["DFT reaches this structure both by itself and after a learned potential has taken the relaxation's first steps. No distortion of lower symmetry was looked for, except any that an order of spins or orbitals brings, so the crystal may be unstable against one.", "The strongest bonds, judged by their lengths, form separate NiC₄N₆H₈S₄ and C₈H₆ON₂ groups, and the shortest contact between those is N–H at 1.84 Å. Between atoms other than H it is N–N at 2.88 Å.", "The formation energy is relative to ferromagnetic fcc Ni, graphite, O₂ molecules, N₂ molecules, H₂ molecules and orthorhombic S₈.", "No moments survive from a start with parallel spins.", "The band gap is indirect, from the zone-boundary point k = (0, 0.5, 0) to a point near k = (−0.52, 0.25, 0.39). The least direct gap lies at a point near k = (−0.53, 0.22, 0.43). Here k is in the reciprocal axes of the conventional cell.", "In our tests on crystals of molecules, so narrow a gap in r²SCAN+rVV10 was typically 40 to 50% narrower than HSE06's."]}, "run_times": {"relaxation_and_ground_state": ["The learned potential PET-OMat, first guess at the structure, which DFT may not use (57 atoms): 46 s on 4 vCPUs (AMD EPYC).", "r²SCAN+rVV10 single point, 2 runs (57 atoms, 18 k-points, spin-polarised): 16 to 20 s each on 16 vCPUs (AMD EPYC).", "r²SCAN+rVV10 relaxation, 5 runs (57 atoms): from 12 s (18 k-points, 2 steps) to 55 s (18 k-points, 16 steps) on 16 vCPUs (AMD EPYC), summing to 2.4 min.", "r²SCAN+rVV10 single point with band energies, 3 runs (57 atoms, 18 k-points): from 13 s (bands at 30 k-points) to 32 s (bands at 96 k-points) on 16 vCPUs (AMD EPYC), summing to 69 s.", "Together these used 69 vCPU-minutes."]}}